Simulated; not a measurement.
{"title": "B(CH₃)₃(g) → B(CH₃)₂* + CH₃*, at an atom of a step's edge and the lower terrace's nearest (bare C and bare Si) on otherwise H-covered 4H-SiC(0001) with bilayer steps", "sort": "dissociative adsorption", "process": "epitaxy on 4H-SiC from the vapour, or its doping, pretreatment or contamination", "equation": "B(CH₃)₃(g) → B(CH₃)₂* + CH₃*", "surface": "H-covered 4H-SiC(0001) with bilayer steps: the face that ends in Si, with a strip of the top bilayer, four zigzag chains wide, that runs along ⟨11-20⟩ and repeats every eight. The slab is two atomic layers thinner between the strips. The site is at the edge that ends in atoms with one dangling bond each. At the other edge, a top atom of Si is bonded to the lower terrace, and one of C bears two H. The terraces are far narrower than an off-axis wafer's, and only one of the polytype's two sorts of bilayer is on top. Each dangling bond bears H, except at the reacting site. The site is an atom of a step's edge and the lower terrace's nearest (C and Si), which are bare. What it costs to uncover a site isn't counted. In the equation, * marks a group on the surface.", "molecules": ["trimethylborane"], "series": [{"series": "dissociative adsorption, as the reaction changes (crystal: 4H-SiC; face: (0001) with bilayer steps; cover of the other sites: H; at an atom of a step's edge and the lower terrace's nearest (bare C and bare Si))", "what_changes": "the reaction", "here": "B(CH₃)₃(g) → B(CH₃)₂* + CH₃*"}, {"series": "dissociative adsorption, as the site changes (reaction: B(CH₃)₃(g) → B(CH₃)₂* + CH₃*; crystal: 4H-SiC; face: (0001) with bilayer steps; cover of the other sites: H)", "what_changes": "the site", "here": "at an atom of a step's edge and the lower terrace's nearest (bare C and bare Si)"}, {"series": "dissociative adsorption, as the face changes (reaction: B(CH₃)₃(g) → B(CH₃)₂* + CH₃*; crystal: 4H-SiC; cover of the other sites: H; site: an atom of a step's edge and the lower terrace's nearest)", "what_changes": "the face", "here": "(0001) with bilayer steps, at an atom of a step's edge and the lower terrace's nearest (bare C and bare Si)"}], "method": {"slab": "The slab has 6 atomic layers, and was built at the bulk's r²SCAN+rVV10 lattice constants. Its lowest two layers are held, as is the underside's ending of H. The top's reconstruction and cover were chosen, and weren't tested against others. For this record DFT relaxed all but the 96 held atoms of the slab's 222 (Si₈₀C₈₀H₆₂), in a periodic cell of 12.30 by 21.30 Å at 90° (2.62 nm²) that is 25 Å high.", "dft": "Plane-wave PAW DFT in our DFT code, with a cutoff of 510 eV (around which the plane waves fade out), the single k-point (0.25, 0.25), Gaussian smearing of 0.02 eV and a dipole correction. Each gas is one molecule in a box, at the same cutoff. Structures were converged on r²SCAN+rVV10's own forces, to 0.03 eV/Å unless a doubt says otherwise, by our optimiser, in which a learned potential only chooses the next point. Each energy is then a single point with a search for lower electronic states, magnetic ones included. The values in HSE06-D3(BJ), rev-vdW-DF2 and RPBE are such single points on r²SCAN+rVV10's structures, and not those methods' own minima or saddles. RPBE has no dispersion term, so can put a state that dispersion binds, as it does a large adsorbed molecule, far too high.", "search": "Paths were searched with the potential PET-MAD (PET-MAD-S 1.6, learned from r²SCAN without spin), with D3(BJ) added. From 2 choices of reacting atoms it relaxed 240 poses with the bonds half made, tried to climb from 7 of them to saddles, and drove the bonds from 30 other starts, and found 14 paths, repeats included. The choices were of these sorts: B(CH₃)₂ goes to the C atom and CH₃ to the Si atom; B(CH₃)₂ goes to the Si atom and CH₃ to the C atom. DFT puts this surface lowest with opposed spins on its two bare atoms, but the potential knows no spin and searched on the closed shell's structure, so a radical's route could have been missed. 2 of the lowest paths were then tried in DFT. A path, or another reaction altogether, may exist."}, "known_errors": ["This sort of step missed our check against measurements. Against 3 measured activation energies of hydrides' and HCl's sticking on Si(001) and Ge(001), with zero-point terms added and the lowest of our mechanisms for each, r²SCAN+rVV10 was off by 0.33 eV on average (98% of their mean size), and too low in each. On the same structures the error was 0.26 eV (77%) in HSE06-D3(BJ), 0.21 eV (62%) in rev-vdW-DF2, 0.19 eV (57%) in RPBE. An apparent activation energy of sticking is only a rough measure of the saddle's energy from the gas.", "In 94 random steps of this kind, a second search with two to four times the tries found a path more than 0.1 eV lower, or one with no barrier, in 6, where barriers averaged 1.0 eV. Six slower ones hadn't ended, and neither search can find a mechanism that wasn't among its routes.", "On our structures, mostly of non-metals, VASP's single points repeated 133 of r²SCAN+rVV10's barriers to 0.008 eV on average (1% of their mean size), and 159 reaction energies to 0.012 eV (1%). A finer k-mesh moved such values by under 0.01 eV on average (under 1%), and by 0.17 eV at most.", "Energies are electronic ones, extrapolated to no smearing, with no zero-point, thermal or entropy terms and no spin–orbit coupling. They hold for this slab and coverage, and the slab's size wasn't varied for this case."], "doubts": ["Some of these results are doubtful; see the notes after them."], "reacting_bonds": {"where_the_product's_search_began": "B(CH₃)₂ goes to the C atom and CH₃ to the Si atom", "bonds_to_form": ["B223–C30", "C224–Si50"], "bonds_to_break": ["B223–C224"]}, "outcome": "No path for this step was found, so the barrier is unknown. One search ended thus: “The path has a hump, at which no saddle was found.” The product is the lowest that a separate search with the potential found, relaxed by DFT.", "values": [{"quantity": "barrier", "definition": "No path was found.", "eV": null}, {"quantity": "adsorption energy", "definition": "The energy of the adsorbed complex less that of the reactants apart. It's negative where the gas binds, before it reacts. Only places near the reacting sites were searched.", "eV": {"r²SCAN+rVV10": -0.33, "HSE06-D3(BJ)": -0.44, "rev-vdW-DF2": -0.35, "RPBE": 0.19}, "agreement": "The slab's 3 methods with dispersion agree on the sign, and span 0.11 eV, or 33% of r²SCAN+rVV10's value. RPBE, without dispersion, has the opposite sign to r²SCAN+rVV10."}, {"quantity": "reaction energy", "definition": "The energy of the surface after the step less that of the reactants apart. It's negative where the step releases energy.", "eV": {"r²SCAN+rVV10": -2.72, "HSE06-D3(BJ)": -3.08, "rev-vdW-DF2": -2.68, "RPBE": -1.26}, "agreement": "The slab's 3 methods with dispersion agree on the sign, and span 0.40 eV, or 15% of r²SCAN+rVV10's value. RPBE, without dispersion, has the same sign as r²SCAN+rVV10."}], "states": {"about": "All of these are r²SCAN+rVV10's, unless a key names another method. An atom's number is its place in the cell, and a bonded neighbour is any atom within about 1.3 times the sum of the covalent radii, which at a saddle can be a mere contact. Energies count from the surface before the step, with any arriving gas far away. Stiff vibrations are the harmonic ones above 1300 cm⁻¹, of the atoms around the reacting bonds alone. Bader's charges are left out where their basins were doubtful, and on a slab with covalent bonds between like atoms, where their signs can mislead. Löwdin's are on another scale, and are too positive by the electrons that their orbitals miss, as their mean shows. Atoms' moments are Hirshfeld's. A slab's gap and edges are those of the whole thin slab at its k-points, surface states and underside included, so they aren't the material's own. Those points omit Γ, so they can overstate even the slab's gap, and serve only to compare states. Where a molecule has no bound empty level, its LUMO is a state of its box. The dipole is the whole cell's, and is positive where its positive end is on top.", "in_order": [{"state": "the surface before the step", "is": "a minimum", "bonded_neighbours_Å": {"C30": "Si46 1.84, Si14 1.84, Si15 1.85", "Si50": "C82 1.88, C86 1.88, C85 1.88"}, "loewdin_charges_e": {"C30": -0.8, "Si50": 0.83, "mean of all atoms": 0.04}, "moments_muB": {"cell": 0.0, "C30": 0.57, "Si50": -0.55}, "gap_eV": {"r²SCAN+rVV10": 1.09, "HSE06-D3(BJ)": 1.58}, "band_edges_from_the_vacuum_eV": {"r²SCAN+rVV10": {"highest_filled": -5.36, "lowest_empty": -4.27}, "HSE06-D3(BJ)": {"highest_filled": -5.56, "lowest_empty": -3.98}}, "dipole_e_Å": -2.43}, {"state": "the arriving gas", "is": "a molecule of BC₃H₉", "lengths_Å": {"B223–C224": 1.57}, "stiff_vibrations_per_cm": [1317, 1442, 1470, 2993, 3061, 3101], "bonded_neighbours_Å": {"B223": "C232 1.57, C228 1.57, C224 1.57", "C224": "H226 1.09, H227 1.09, H225 1.10, B223 1.57"}, "loewdin_charges_e": {"B223": 0.45, "C224": -0.63, "mean of all atoms": 0.03}, "homo_lumo_gap_eV": {"r²SCAN+rVV10": 6.68, "HSE06-D3(BJ)": 7.56}}, {"state": "the adsorbed complex", "is": "a minimum off the path, the lowest that was found with the gas whole, which may lie at another site", "energy_eV": -0.33, "lengths_Å": {"B223–C224": 1.57, "H230–H213": 2.36, "H230–H210": 2.38}, "stiff_vibrations_per_cm": [1303, 1431, 1460, 2954, 3044, 3092], "bonded_neighbours_Å": {"H210": "C31 1.10", "H213": "Si51 1.49", "B223": "C224 1.57, C232 1.57, C228 1.57", "C224": "H226 1.09, H227 1.09, H225 1.10, B223 1.57", "H230": "C228 1.09"}, "loewdin_charges_e": {"H210": 0.21, "H213": -0.12, "B223": 0.43, "C224": -0.62, "H230": 0.18, "mean of all atoms": 0.04}, "moments_muB": {"cell": 0.0, "C30": 0.57, "Si50": -0.53}, "gap_eV": {"r²SCAN+rVV10": 0.99, "HSE06-D3(BJ)": 1.5}, "dipole_e_Å": -2.38}, {"state": "the surface after the step", "is": "a minimum", "energy_eV": -2.72, "lengths_Å": {"B223–C30": 1.62, "C224–Si50": 1.87, "B223–C224": 2.86}, "stiff_vibrations_per_cm": [1437, 1455, 3051, 3111, 3179], "bonded_neighbours_Å": {"C30": "B223 1.62, Si14 1.89, Si15 1.90, Si46 1.96", "Si50": "C224 1.87, C85 1.88, C86 1.89, C82 1.90", "B223": "C232 1.59, C228 1.60, C30 1.62", "C224": "H225 1.08, H227 1.09, H226 1.09, Si50 1.87"}, "loewdin_charges_e": {"C30": -0.84, "Si50": 1.12, "B223": 0.31, "C224": -0.73, "mean of all atoms": 0.04}, "gap_eV": {"r²SCAN+rVV10": 3.35, "HSE06-D3(BJ)": 3.98}, "band_edges_from_the_vacuum_eV": {"r²SCAN+rVV10": {"highest_filled": -5.85, "lowest_empty": -2.5}, "HSE06-D3(BJ)": {"highest_filled": -6.24, "lowest_empty": -2.27}}, "dipole_e_Å": -2.25}]}, "structures": {"about": "Positions in Å of the reacting groups and the atoms that hold them, with the vacuum along +z. The slab is periodic in its plane, so two bonded atoms may be printed a cell apart. The minima and saddles are r²SCAN+rVV10's.", "the surface before the step": "Si14 3.06 8.79 12.76; Si15 6.15 8.79 12.76; C30 4.61 9.52 12.06; Si46 4.61 9.75 10.24; Si50 3.08 12.41 10.19; C82 3.07 10.63 9.60; C85 1.54 13.32 9.61; C86 4.62 13.32 9.60", "the surface after the step": "Si14 3.06 8.69 12.76; Si15 6.17 8.74 12.77; C30 4.60 9.70 12.30; Si46 4.62 9.78 10.34; Si50 3.07 12.47 10.23; C82 3.08 10.66 9.65; C85 1.53 13.33 9.59; C86 4.61 13.33 9.58; B223 4.66 10.81 13.48; C224 3.10 12.75 12.08; H225 2.36 12.19 12.65; H226 2.91 13.80 12.28; H227 4.09 12.56 12.48; C228 3.55 10.94 14.62; H229 3.86 10.29 15.44; H230 3.55 11.96 15.02; H231 2.51 10.67 14.41; C232 5.91 11.67 13.96; H233 5.57 12.68 14.20; H234 6.22 11.25 14.93; H235 6.79 11.78 13.35"}, "notes_on_the_results": {"doubts": ["One of the potential's lowest adsorbed complexes reacted as DFT relaxed it, by this step or another, so there may be a way with no barrier, or a deeper well before the saddle."]}, "run_times": ["relaxations with the learned potential PET-MAD and D3(BJ) (222 atoms): 46 s on 8 vCPUs (AMD EPYC).", "r²SCAN+rVV10 relaxation in our DFT code, with the learned potential PET-MAD choosing the steps, 12 runs (222 to 235 atoms): 60 to 3,206 s each on 16 vCPUs (AMD EPYC, AMD EPYC 9755, Intel Xeon).", "r²SCAN+rVV10 single point in our DFT code, with a search for lower electronic states, 12 runs (222 to 235 atoms): 173 to 484 s each on 16 vCPUs (AMD EPYC, Intel Xeon).", "search for the step's paths with the learned potential PET-MAD and D3(BJ), 2 runs (235 atoms): 5,880 to 9,946 s each on 16 vCPUs (AMD EPYC).", "r²SCAN+rVV10 relaxation of a molecule in our DFT code, with the learned potential PET-MAD choosing the steps (13 atoms): 23 s on 8 vCPUs (AMD EPYC).", "r²SCAN+rVV10 single point of a molecule in our DFT code, with a search for lower electronic states (13 atoms): 23 s on 8 vCPUs (AMD EPYC).", "r²SCAN+rVV10 search for saddles and their ends in our DFT code, with the learned potential PET-MAD choosing the steps, 2 runs (235 atoms): 20,852 to 30,979 s each on 16 vCPUs (Intel Xeon).", "search for the lowest product with the learned potential PET-MAD and D3(BJ) (235 atoms): 389 s on 16 vCPUs (AMD EPYC).", "rev-vdW-DF2 single point of a molecule in our DFT code, with a search for lower electronic states (13 atoms): 14 s on 8 vCPUs (AMD EPYC).", "RPBE single point of a molecule in our DFT code, with a search for lower electronic states (13 atoms): 8 s on 8 vCPUs (AMD EPYC).", "HSE06-D3(BJ) single point of a molecule in our DFT code, with a search for lower electronic states (13 atoms): 18 s on 8 vCPUs (AMD EPYC).", "rev-vdW-DF2 single point in our DFT code, with a search for lower electronic states, 4 runs (222 to 235 atoms): 144 to 925 s each on 16 vCPUs (AMD EPYC, Intel Xeon).", "RPBE single point in our DFT code, with a search for lower electronic states, 4 runs (222 to 235 atoms): 83 to 590 s each on 16 vCPUs (AMD EPYC, Intel Xeon).", "HSE06-D3(BJ) single point in our DFT code, with a search for lower electronic states, 2 runs (222 to 235 atoms): 24 to 27 s each on one H200.", "r²SCAN+rVV10 force constants by finite differences in our DFT code, 4 runs (222 to 235 atoms): 1,450 to 12,420 s each on 16 vCPUs (AMD EPYC, Intel Xeon).", "r²SCAN+rVV10 force constants by finite differences in our DFT code (13 atoms): 209 s on 8 vCPUs (AMD EPYC).", "HSE06-D3(BJ) single point in our DFT code, with a search for lower electronic states (235 atoms): 2,336 s on 16 vCPUs (Intel Xeon).", "HSE06-D3(BJ) single point in our DFT code, with a search for lower electronic states (235 atoms): 28 s on one H100."]}